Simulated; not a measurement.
{"material": "amorphous SiO₂/largely crystalline HfO₂ with an oxide layer of 50% Gd and 50% Sm, at 3.6×10¹⁴ cations/cm²", "family": "thinner and thicker dipole layers between amorphous silica and largely crystalline hafnia", "design": {"dopant": "Sm", "codopant": "Gd", "share": 50, "cations": 4}, "added_cations_1e14_per_cm2": {"Gd": 1.81, "Sm": 1.81}, "method": "Learned potentials made this structure. NEP89 quenched the two films, and PET-MAD relaxed them, and then, with every mass set to 25 u, melted the middle of the stack at 5000 K, held it at 3200 K for 4.5 ps, cooled it to 1400 K in 9 ps and then to 100 K, and relaxed it. r²SCAN in VASP at 420 eV (PAW, Γ point, dipole correction) then relaxed it for up to 12 steps, towards 0.12 eV/Å. Atoms tagged 0 stayed where the potentials put them, and those tagged 2 moved as one body. A threshold shift is the vacuum step of a blank, which is the same stack with a layer of HfO₂, less this stack's. The learned potential is poor for open 4f shells, so it melted Y in place of Gd, and only the DFT relaxation tells the two apart. There Gd is trivalent, with its 4f electrons held in the core, so their levels are left out of the gap. The learned potential is poor for open 4f shells, so it melted Y in place of Sm, and only the DFT relaxation tells the two apart. There Sm is trivalent, with its 4f electrons held in the core, so their levels are left out of the gap. Our DFT code has no PAW file of Eu, Gd or Yb with 4f in the core, so VASP calculated these cells. The undoped ones are our DFT code's. The blank's layer has as many cations as this one. What HSE06 adds to the blank is taken from a blank with eight. No cell was tested for whether bonds still join the silica to the hafnia.", "check_against_measurements": {"summary": "At these doses this method failed its check, on La, Al and Y. With 4 cations their shifts from the blank were 0.165 V off (root mean square), where predicting no shift gives 0.166, and with 12 they were 0.37 V off, against 0.29. From the stack with no layer, which wasn't the check's zero, they were 0.05 and 0.20 V off. At both doses the three came out in the measured order, and differences between them were 0.04 and 0.31 V off, against 0.26 and 0.47 for predicting none. The measured values were interpolated or scaled from other doses. The other elements, and the gap, thickness and energy, are unchecked.", "properties": {}}, "limits": "There is no silicon channel, gate metal or fixed charge, and the layer was put at the interface by hand. The potentials have no explicit long-range electrostatics. PET-MAD's energies favour large dipoles more than r²SCAN's do, so it probably exaggerates differences between layers. The slab's free faces can set its gap. The melt's height is fixed by an assumed volume for each oxide, which the added thickness mostly repeats.", "caution": "Some of these results are doubtful; see the notes after them.", "zero_of_the_shifts": "The blank only adds HfO₂ to HfO₂, which should shift nothing, yet its vacuum step lies 0.21 ± 0.05 V from that of the stack with no layer, for an unknown cause. So the zero of these shifts is unsure by about that much, and those from the blank were mostly more negative than the measured ones.", "cells": 128, "threshold_shift_V": {"mean": -0.301, "standard_error": 0.076}, "added_thickness_angstrom": {"mean": 1.365, "standard_error": 0.021}, "slab_gap_r2SCAN_plus_HSE06_opening_eV": {"mean": 5.11, "standard_error": 0.046}, "energy_per_cation_from_crystalline_oxide_eV": {"mean": -0.285, "standard_error": 0.063}, "single_cells_shifts_V": [-0.57, -0.14, 0.68, 0.1, 0.63, -0.36, 0.24, 1.02, -2.19, 0.32, -0.25, 0.62, -1.19, -3.0, -0.27, -0.54, -0.83, -0.52, 0.39, 0.37, 0.0, -0.13, -1.22, -0.98, 0.29, -0.6, -0.46, -1.06, -0.6, -0.61, 0.93, 0.66, -1.21, -0.09, -0.2, 0.63, -0.64, -0.02, -0.67, -0.13, 0.5, -0.92, -0.74, -0.31, 0.03, 0.71, 0.87, -0.38, -0.75, 0.05, 0.04, -1.67, 1.07, 0.73, -0.19, -1.72, -1.03, -0.45, -1.16, -0.78, -0.01, 0.66, -1.11, 0.23, 1.6, -0.97, -1.02, 0.01, 0.71, -0.37, 0.77, -0.12, 0.97, -1.61, -2.68, 0.08, -0.83, -0.57, 0.73, -1.45, 1.34, 1.19, -0.31, 0.44, 0.25, -1.51, -1.9, -0.21, -0.24, -1.32, 0.98, -2.03, -0.17, -0.33, -0.61, -0.25, -0.49, 0.77, -0.64, -1.82, -0.3, -0.71, 2.18, 0.3, 0.29, -1.46, -0.37, -1.07, -0.67, 0.2, -0.12, -0.11, -0.9, -0.72, -1.77, -0.04, -0.69, 0.07, 0.74, -0.83, -0.78, -1.23, -0.24, 0.16, -0.46, 0.42, -0.5, -0.37], "report": "Means over 128 cells, each ± its standard error. Learned potentials melted, quenched and relaxed them, and r²SCAN relaxed their middles further.\nThreshold shift from the blank: −0.30 ± 0.08 V. Single cells scatter by 0.86 V, with quartiles of −0.78, −0.29 and +0.26 V.\nThat is a dipole of −0.22 ± 0.06 D for each added cation, counted positive where the hafnia's side is positive.\nFrom the stack with no layer, the shift would be −0.09 ± 0.08 V. At this dose that zero came nearer the measurements, on the three elements that were compared.\nFormal ionic charges on the same atoms, with no electronic screening, would give −0.37 ± 0.30 V from the blank.\nMeasured with Gd alone, in other stacks: about −0.35 V from a cap of unknown dose, though +0.11 V without the gate's silicon overlayer (Caraveo-Frescas et al., Applied Physics Letters, 2012).\nNo measured shift was compared for Sm.\nGd: effective coordination number 5.1, with Gd–O bonds of 2.28 Å. Of its oxygens, 50% also bind Si and 61% Hf. Its depths have a standard deviation of 1.5 Å.\nSm: effective coordination number 5.1, with Sm–O bonds of 2.32 Å. Of its oxygens, 49% also bind Si and 63% Hf. Its depths have a standard deviation of 1.5 Å.\nAgainst the stack with no layer, Si–O–Si bridges change by −1.5 ± 0.2 a cell, and oxygens on just one Si by +3.1 ± 0.4. Against the blank, whose HfO₂ itself opens about two bridges, they change by +0.0 ± 0.2 and −0.0 ± 0.4.\nThickness added to the stack with no layer: +1.37 ± 0.02 Å. The melt was held 1.40 Å taller, by an assumed 38.7 Å³ for each added cation with its oxygen, so this thickness mostly repeats an input.\nGap of the whole slab: 5.11 ± 0.05 eV, against 5.13 in the blank. It is r²SCAN's mean of 4.01 eV, plus the 1.10 eV that HSE06 adds in 4 of the cells.\nIn r²SCAN the highest filled state lies 93% on O, with 29% in the two unmelted outer layers. In r²SCAN the lowest empty state lies 72% on Hf, 19% on O, with 63% in the two unmelted outer layers. A state's shares are of its weight inside VASP's PAW spheres, and another division would give other shares.\nEnergy to take in a cation from Gd₂O₃ (space group 206, relaxed in r²SCAN in VASP) and Sm₂O₃ (space group 206, relaxed in r²SCAN in VASP): −0.28 ± 0.06 eV. It includes what the fast quench leaves in the glass.\nThe learned potential is poor for open 4f shells, so it melted Y in place of Gd, and only the DFT relaxation tells the two apart. There Gd is trivalent, with its 4f electrons held in the core, so their levels are left out of the gap.\nThe learned potential is poor for open 4f shells, so it melted Y in place of Sm, and only the DFT relaxation tells the two apart. The undoped ones are our DFT code's.\nThe blank's layer has as many cations as this one. What HSE06 adds to the blank is taken from a blank with eight. No cell was tested for whether bonds still join the silica to the hafnia.\nr²SCAN's root mean square force on the melted atoms was 0.40 eV/Å before it relaxed them. The largest force left in a cell has a median of 0.15 eV/Å, and is at most 3.42.", "notes_on_the_results": {"known_limit": "Where our DFT code holds a lanthanide's 4f shell in the core, it uses pslibrary's PAW files with an added f projector. That projector was set by agreement with VASP, so a repeat in VASP isn't wholly independent. "}, "run_times": ["melt and quench of 2 cells with the learned potential PET-MAD, 64 runs (154 atoms): 2,703 to 4,880 s each on 4 vCPUs (AMD EPYC).", "r²SCAN relaxation in VASP, 128 runs (154 atoms): 825 to 3,685 s each on 16 vCPUs (AMD EPYC, Intel Xeon).", "HSE06 single point in VASP, 4 runs (154 atoms): 1,452 to 1,565 s each on 16 vCPUs (AMD EPYC)."]}